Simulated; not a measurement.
{"formula": "CaTi4O8", "space_group": "C2/m", "property": "magnetic ground state among collinear orders", "method": {"name": "r²SCAN+U (U = 1.4 eV on Ti)", "program": "dft", "known_error": "On oxides and halides with a U in our tests, it told rightly whether a magnet has a net moment or is an antiferromagnet in 158 of 184, missed measured ordered moments by 0.3 μB on average, and gave an order to 10 of 11 that really have none. Its competing phases and elements may have used any of our builds. Put on one zero, their energies agreed within 0.13 meV per atom in nine of ten, but about one magnetic run in fifty ended in another state."}, "notes": ["The moments are spins alone, and a site's is that within a sphere whose radius is about 0.4 of its atom's shortest bond.", "A label such as Ti2 counts that element's sites, in the structure's order.", "A U can give moments to a compound with one d electron that really has none, as it does the metal SrVO₃, and VO₂, whose ions really pair.", "With a U, an order of the d orbitals can distort a crystal far more than it really does."], "caution": "Some of these results are doubtful; see the notes after them.", "values": {"magnetic_order": "ferromagnetic", "kind_of_order_is_decided_in_this_method": false, "net_moment_μB_per_formula_unit": 2.0, "magnetisation_T": 0.13, "site_moments_μB": {"Ti2": 0.69, "Ti1": 0.57, "Ti3": 0.08}, "list_of_orders": [{"order": "spins opposed in none of the Ti–Ti pairs at 2.99 Å, none at 5.17 Å and all at 5.80 Å", "energy_meV_per_magnetic_atom": -1.2}, {"order": "parallel spins", "energy_meV_per_magnetic_atom": 0}, {"order": "spins opposed in 1/3 of the Ti–Ti pairs at 2.99 Å, 2/3 at 5.17 Å and 2/3 at 5.80 Å", "energy_meV_per_magnetic_atom": 43}, {"order": "spins opposed in none of the Ti–Ti pairs at 2.99 Å, all at 5.17 Å and all at 5.80 Å", "energy_meV_per_magnetic_atom": 55}, {"order": "spins opposed in all of the Ti–Ti pairs at 2.99 Å, none at 5.17 Å and none at 5.80 Å", "energy_meV_per_magnetic_atom": 71}]}, "structure": {"cell": {"a": 10.417, "b": 5.969, "c": 6.511, "beta": 121.31}, "sites": [["Ca", "2a", 0, 0, 0], ["Ti", "2c", 0, 0, 0.5], ["Ti", "2d", 0, 0.5, 0.5], ["Ti", "4f", 0.25, 0.25, 0.5], ["O", "4i", 0.2237, 0, 0.673], ["O", "4i", 0.2629, 0, 0.3102], ["O", "8j", 0.0298, 0.2493, 0.3112]], "relaxed_in": "r²SCAN+U (U = 1.4 eV on Ti)", "starting_structure": "a calculated one from the Materials Project"}, "ground_state": {"method": "r²SCAN+U", "program": "dft", "energy_above_hull_meV_per_atom": 94}, "notes_on_the_results": {"notes": ["By their coarse meshes of k-points, the list's energies can be several meV off.", "The crystal's relaxation began in space group R-3m with 13 atoms in the primitive cell, and didn't keep that symmetry.", "The magnetic order is undecided, since the lowest states are too close to rank with confidence. One of them has opposed spins and no net moment, and the values are for another.", "This is the lowest state found from 11 collinear starts. The list's distances and energies, per magnetic atom, are from rougher runs with fewer k-points, on the structure relaxed from parallel spins. The differences below zero are too small for those runs to tell, and the lowest had no final run. In the rougher runs, an opposed order at −1.1 meV per magnetic atom has a gap in r²SCAN+U that is 0.07 eV wider than parallel spins'. The list leaves out further states, from +95 up. The atoms that count as magnetic here are half of the Ti.", "The electrons with a U may settle in several states, and this is the lowest that a search found in this cell. The orbitals with a U have less symmetry than the starting structure, and the atoms were free to follow."]}}